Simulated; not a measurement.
{"formula": "Dy3CuGeSe7", "space_group": "P6_3", "property": "refractive index and optical absorption", "method": {"name": "r²SCAN by independent particles, moved to HSE06's gap, without excitons, local fields, phonons or spin–orbit coupling", "program": "our DFT code", "known_error": "We have no test with 4f electrons held in the core, and in our tests on 54 other crystals with direct gaps over 1.2 eV, it missed the refractive index measured below the gap by 3% on average."}, "notes": ["The 4f electrons of Dy are held in the core, so every transition from or to them is missing, and the real crystal can absorb light below these onsets.", "The onsets share the error of HSE06's gap. In our tests on 80 compounds of Cu or Ag, HSE06 missed the measured gap by 0.35 eV on average, and was usually too narrow.", "Coordinates of k are in the reciprocal axes of the conventional cell.", "The remaining notes are on the crystal's structure and ground state.", "Dy is calculated as trivalent, with its 4f electrons held in the core, so their moment and levels are left out. Its PAW file is pslibrary's, regenerated with an added f projector that was set by agreement with VASP.", "r²SCAN puts Cu's and Ag's filled d levels too high, so such a compound's gap is typically 0.6 to 1.1 eV too narrow, and can close."], "caution": "Some of these results are doubtful; see the notes after them.", "structure": {"cell": {"a": 10.234, "c": 6.168}, "sites": [["Dy", "6c", 0.1411, 0.3574, 0], ["Cu", "2a", 0, 0, 0.4271], ["Ge", "2b", "1/3", "2/3", 0.5832], ["Se", "2b", "1/3", "2/3", 0.2031], ["Se", "6c", 0.0931, 0.5719, 0.746], ["Se", "6c", 0.107, 0.262, 0.4485]], "relaxed_in": "r²SCAN", "starting_structure": "a measured one from the Crystallography Open Database"}, "values": {"refractive_index_at_long_wavelengths": 2.82, "electronic_permittivity": 7.98, "refractive_index_at_589_nm": 3.12, "refractive_index_at_589_nm_by_polarisation": {"across c": 3.15, "along c": 3.06}, "birefringence_at_long_wavelengths": 0.036, "birefringence_at_589_nm": 0.088, "abbe_number": null, "onset_of_direct_absorption_at_1_per_μm_eV": 2.35, "onset_above_band_gap_eV": 0.32, "onset_of_direct_absorption_at_10_per_μm_eV": 2.98, "direct_absorption_at_589_nm_per_μm": 0.015, "efficiency_of_an_ideal_solar_cell_0.5_μm_thick_by_direct_absorption_percent": 13.4}, "ground_state": {"method": "r²SCAN", "program": "our DFT code", "energy_above_hull_meV_per_atom": 7, "magnetic_order_without_4f_moments": "none"}, "notes_on_the_results": {"notes": ["Every transition is moved up by 0.58 eV, which makes the least direct gap 2.04 eV, as in HSE06. That is also its band gap.", "The transition across r²SCAN's least direct gap, at a point near k = (0, 0, 0.34), is forbidden or nearly so: its Kane energy 2|p|²/m is under 0.01 eV. The first transition at that point whose mean Kane energy is 1 eV or more lies 1.24 eV higher.", "Direct absorption that is under 1 per μm, but can still matter in a thick piece, begins at the least direct gap of 2.04 eV.", "Some polarisation reaches 1 per μm at 2.30 eV, and at 2.64 eV all of them do, a spread of 0.34 eV. By axis, it is first reached at 2.30 eV across c and 2.64 eV along c.", "Up to 9 eV, the mean ε₂, smoothed by 0.1 eV, has a peak of 11 at 5.7 eV.", "Light of 589 nm lies above the direct gap, so the index there is the real part of a complex one, which we haven't tested and which can change fast with the wavelength. The mean index rises by 0.3481 from 656 to 486 nm, for an Abbe number of 6.1, which doesn't count, since the crystal absorbs at or near those wavelengths.", "Sunlight (AM1.5G) offers 13.8 mA/cm² above the band gap of 2.04 eV, of which a film 500 nm thick on a mirror, with no reflection at its front, absorbs 8.4. With only the radiative loss of a perfect absorber with that gap, a film's efficiency would be 13.4%."]}, "run_times": {"this_property": ["Our DFT code, HSE06 single point with band energies (24 atoms, 45 k-points, bands at 6 k-points): 8.8 min on 32 vCPUs (AMD EPYC).", "Our DFT code, r²SCAN single point with independent-particle optics (24 atoms, 45 k-points, 312 bands, k·p interpolation between the k-points): 4.2 min on 4 vCPUs (AMD EPYC).", "Our DFT code, r²SCAN single point with independent-particle optics (24 atoms, 45 k-points, 1 k-point for the optics, 65 empty bands): 98 s on 4 vCPUs (AMD EPYC).", "Together these used 5.1 vCPU-hours."]}}